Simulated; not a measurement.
{"film": "amorphous In–Zn oxide (In:Zn = 1:1)", "defect": "an oxygen vacancy", "method": "Plane-wave PAW DFT in VASP 6.6.1, with the potentials In_d, Ga_d_GW, Zn, O and H, at 450 eV, in a periodic amorphous cell of about 72 metal atoms, made self-consistent at the one k-point (¼, ¼, ¼). Each run begins with a rough one in PBEsol, which in a charged cell gives a BRMIX warning, as it starts from neutral atoms. Every run is a single point at a structure that r²SCAN relaxed in our DFT code, in a cell that a learned potential had quenched. A defect's structure is a minimum from a search about one site. It needn't be the lowest there, nor its charge the stable one. The cell has one defect for about 100 O, and a uniform background cancels any charge. Its O are matched to the perfect film's by the least movement, which also names any vacant site, and a distance from the defect is from the nearest of that site and its H. r²SCAN and LAK are meta-GGAs, and HSE06 is a screened hybrid. A quadrupole coupling, as NMR sees it, is C_Q = eQV_zz/h, where V_zz is the largest principal value in size of the electric field gradient at the nucleus, with the atoms at rest and no spin. η is that tensor's asymmetry, from 0 to 1, and near 1 the sign of C_Q means little. Q is 2.85783 for ²H, −25.58 for ¹⁷O, 772 for ¹¹⁵In, 107 for ⁷¹Ga and 122 for ⁶⁷Zn, in mb (Pyykkö, Mol. Phys. 116, 1328, 2018), the last good to 8%. The cores are frozen, so their polarisation is left out. The atoms described are any H, any hydroxyl's O, the nearest metal to any H on metal and, where electrons are trapped, the nearby metal or pair of metals whose spheres gain most s electrons in r²SCAN. Beside an H, those must also match the metals that hold the electrons in our DFT code. If that leaves no O or no metal, the most changed one is added, which is that within 4 Å whose 1s level the defect moves most, up or down. In, Ga and Zn count as bonded to O within 2.65, 2.35 and 2.5 Å, and to H within 2.45, 2.2 and 2.25, and H to O within 1.3.", "film's_making": "The film is modelled by 7 cubic, periodic and stoichiometric cells of 162 atoms, with no surface and no hydrogen of their own. A learned potential cooled each from a melt, at 10 K/ps from 1,900 to 700 K, at no pressure. 5 more of this film's cells were dropped for beginning to crystallise. r²SCAN relaxed the cells to zero pressure, though a cube keeps a shear stress of about 1 GPa, and aged them: it put a vacancy (neutral, and +2) or a proton at each O, or a hydride beside each metal atom, relaxed, undid that and relaxed again, and kept any form that was over 0.04 eV lower with no O–O or metal–metal bond. A wider search can still find lower ones. A sputtered or ALD film isn't made so, and its structure may differ.", "known_errors": "Against PySCF's r²SCAN with all electrons in 11 small molecules, the gradients at In, Ga and Zn were on average 10 to 12% too small with the usual potentials, and 2 to 4% with semicore ones, which free the next s and p shells. With either they were about 4% too small at O, and 3% too large at H. In four cells of amorphous InGaZnO₄, semicore potentials raised In's by 10%, Ga's by 9% and Zn's by 4%. No value here is corrected for that. In five defects' cells with the usual potentials, a cutoff of 600 eV or four k-points moved an element's in r²SCAN by under 1% on average. No larger cell was tried, and no second code has repeated a film.", "lab_check": "Against seven measured couplings of Zn, Ga and O in crystalline oxides and hydroxides, r²SCAN's median miss was 20%, which misses our bar of 15%, LAK's 20% and HSE06's 18%. r²SCAN's were 20 to 26% too small at three Ga, 43% at the one Zn, and up to 17% too large at three O. With semicore potentials, which we tried afterwards, its median miss was 18%. We found none at In or H, or in a film.", "series": "Quadrupole couplings: oxygen vacancies in amorphous In–Zn oxide (In:Zn = 1:1)", "cell": {"name": "cell 3, site 90", "atoms_with_no_defect": "In36 Zn36 O90", "side_Å": 12.68, "film's_density_g/cm³": 6.32}, "charge": "+2", "metals_about_the_vacant_site_in_the_perfect_film": "In4", "atoms_within_4_Å_of_the_defect_or_described_below,_by_their_numbers_in_this_cell,_xyz_in_Å": "the vacant site: 0.00 0.00 0.00; O 128: -0.31 -0.33 1.62; In 31: -1.93 0.32 0.68; O 79: -0.75 -1.42 -1.43; In 32: 0.85 -0.30 -2.13; In 35: -0.36 -2.27 0.45; O 81: 2.27 0.29 -0.78; O 88: 0.20 2.40 -0.25; In 0: 1.66 0.02 1.95; O 150: 1.76 -1.92 0.82; Zn 66: -1.05 2.15 -1.75; O 129: -2.61 1.29 -0.97; O 135: -2.47 -1.72 1.12; In 34: 2.33 2.42 -0.41; O 101: 0.07 1.24 -3.19; O 143: 2.34 1.95 1.75; In 12: 3.51 -1.33 -0.20; Zn 64: -0.73 3.84 0.66", "about_this_form": ["A wider search in r²SCAN has since found a lower form at this site and charge."], "nuclei": [{"nucleus": "¹⁷O of atom 88", "is": "the most changed O within 4 Å", "neighbours_(and_how_many_O_each_metal_has)": "Zn at 1.94 Å (4 O), Zn at 1.97 Å (4 O), In at 2.13 Å (6 O)", "from_the_defect_Å": 2.43, "in_the_perfect_film": "Zn at 1.98 Å (4 O), Zn at 2.00 Å (4 O), In at 2.14 Å (6 O), Zn at 2.16 Å (4 O)", "moved_from_there_Å": 0.92, "in_the_perfect_film_in_r²SCAN": {"C_Q_MHz": -2.14, "η": 0.9}, "C_Q_MHz": {"r²SCAN": 3.78, "LAK": 3.51, "HSE06": 3.95}, "η": {"r²SCAN": 0.72, "LAK": 0.72, "HSE06": 0.76}}, {"nucleus": "¹¹⁵In of atom 31", "is": "the most changed metal within 4 Å", "neighbours": "O at 1.99, 2.02, 2.09 and 2.16 Å; nearest metal In at 3.04 Å", "from_the_defect_Å": 2.07, "in_the_perfect_film": "O at 2.09, 2.09, 2.11, 2.12 and 2.16 Å; nearest metal Zn at 3.08 Å", "moved_from_there_Å": 0.16, "in_the_perfect_film_in_r²SCAN": {"C_Q_MHz": 286, "η": 0.36}, "C_Q_MHz": {"r²SCAN": -397, "LAK": -393, "HSE06": -421}, "η": {"r²SCAN": 0.38, "LAK": 0.38, "HSE06": 0.38}}], "other_atoms_within_4_Å": {"columns": "the atom (and its neighbours), its distance from the defect in Å, C_Q in MHz in the perfect film in r²SCAN, the same here in r²SCAN, LAK and HSE06, and η here in r²SCAN", "rows": ["O 128 (In3, was In2Zn) 1.68 -3.65 -4.21 -3.82 -4.49 0.61", "O 79 (In3, was In4) 2.15 -2.17 4.22 3.87 4.50 0.44", "In 32 (4 O, was 5 O) 2.31 -118 96 95 102 0.91", "In 35 (6 O) 2.34 155 176 173 186 0.85", "O 81 (In3, was In3Zn) 2.42 -2.78 4.29 3.92 4.58 0.20", "In 0 (5 O) 2.56 184 295 292 311 0.72", "O 150 (In4) 2.72 1.77 2.12 1.96 2.21 0.57", "Zn 66 (4 O) 2.97 -16.1 -12.8 -13.0 -13.2 0.82", "O 129 (In2Zn2) 3.06 2.78 3.09 2.92 3.21 0.68", "O 135 (In3Zn) 3.21 1.24 -1.78 -1.73 1.92 0.98", "In 34 (6 O) 3.38 -102 121 120 130 0.80", "O 101 (In3Zn) 3.42 2.22 -2.12 -1.92 -2.33 0.72", "O 143 (In3Zn) 3.52 -1.92 -2.55 -2.46 -2.66 0.53", "In 12 (5 O) 3.76 237 -194 -193 -205 0.76", "Zn 64 (4 O) 3.97 19.1 -7.9 -7.9 -8.1 0.57"]}, "run_times": ["r²SCAN ground state, with core levels and field gradients, in VASP, 2 runs (161 to 162 atoms): 647 to 919 s each on 16 vCPUs (AMD EPYC).", "LAK ground state, with core levels and field gradients, in VASP (161 atoms): 589 s on 16 vCPUs (AMD EPYC).", "HSE06 ground state, with core levels and field gradients, in VASP (161 atoms): 2,708 s on 16 vCPUs (Intel Xeon)."]}